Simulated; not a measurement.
{"formula": "Be2GeSiP4", "space_group": "I-4", "property": "self-trapping of a carrier as a small polaron", "of": {"carrier": "hole"}, "method": {"name": "r²SCAN supercell at one k-point, searched from several distortions in PBEsol, with the carrier's self-interaction avoided by taking its energy from an orbital of the distorted, neutral cell and its forces from a run with a twentieth of it", "program": "VASP 6.6.1, with our DFT code for the permittivities", "known_error": "In 34 cases in oxides and halides, of which only three were free holes, it agreed with measurement on whether a carrier traps itself."}, "notes": ["A starting distortion around a single atom was calculated for P, and for no other element.", "Only a few of the crystal's bonds and sites were distorted, so a trap elsewhere isn't ruled out."], "structure": {"cell": {"a": 5.152, "c": 10.293}, "sites": [["Be", "2a", 0, 0, 0], ["Be", "2c", 0, 0.5, 0.25], ["Ge", "2b", 0, 0, 0.5], ["Si", "2d", 0, 0.5, 0.75], ["P", "8g", 0.2306, 0.2437, 0.1274]], "relaxed_in": "r²SCAN", "starting_structure": "a calculated one from the Open Quantum Materials Database"}, "values": {"trapping_energy_eV": 0.0}, "ground_state": {"method": "r²SCAN", "program": "our DFT code", "energy_above_hull_meV_per_atom": 0, "magnetic_order": "none"}, "notes_on_the_results": {"notes": ["The supercell has 48 atoms, and its images lie 9.6 Å apart. In that cell, at one mean-value k-point, away from Γ, VASP relaxed one starting distortion with PBEsol, in which it never bound the hole, and then that one with r²SCAN. In r²SCAN, at that k-point, the undistorted cell's highest filled orbital is 74% on P, 13% on Be and 9% on Ge, counting only what lies within spheres about the atoms.", "No self-trapped hole was found. From the likeliest starting structure it spread too far to count as localised in both functionals, even when the forces that it exerts on the atoms were artificially increased. So the trapping energy is given as 0. A large polaron, wider than the cell, isn't ruled out.", "The remaining notes are on the crystal's structure and ground state.", "At its size, the gap in r²SCAN is typically 20 to 40% too narrow, by our tests, and can be under half the real one."]}, "run_times": {"this_property": ["Our DFT code, r²SCAN single point (8 atoms, 75 k-points): 7 s on 4 vCPUs (AMD EPYC).", "Our DFT code, r²SCAN DFPT Γ-point phonons, permittivity and Born charges with their ground state (8 atoms, 128 k-points, 432-point k-mesh for the density and further k-points of its own for the field's response): 24 s on 16 vCPUs (AMD EPYC)."]}}